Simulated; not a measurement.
{"formula": "BaScBS4", "space_group": "P2_1/m", "property": "relaxed structure and formation energy", "method": {"name": "r²SCAN", "program": "dft", "known_error": "On compounds other than oxides and halides in our tests, it missed measured formation enthalpies by 0.06 eV per atom and volumes by 1.6% on average. Its competing phases and elements may have used any of our builds. Put on one zero, their energies agreed within 0.13 meV per atom in nine of ten, but about one magnetic run in fifty ended in another state."}, "notes": ["A learned potential took the relaxation's first steps, and DFT finished it. No distortion of lower symmetry was looked for, except any that an order of spins or orbitals brings, so the crystal may be unstable against one.", "The hull is built from a list of measured and predicted phases of these elements, in the same method. Most of those were relaxed by a learned potential and then loosely by DFT, which in a few left the potential's cell as it was.", "In our tests the cohesive energies of 22 transition metals missed by 0.4 eV per atom on average, and a compound carries its elements' errors in proportion.", "A label such as S1 counts that element's sites, in the structure's order.", "Our list of phases has no other structure of this formula, so none was compared.", "The gap in r²SCAN is typically 20 to 30% too narrow, by our tests."], "caution": "Some of these results are doubtful; see the notes after them.", "values": {"formation_energy_eV_per_atom": -1.661, "energy_above_hull_meV_per_atom": 73, "cohesive_energy_eV_per_atom": 5.1, "band_gap_eV": 1.75, "gap_is_direct": false, "least_direct_gap_eV": 1.87, "density_g_per_cm3": 3.61, "volume_Å3_per_atom": 21.09, "magnetic_order": "none", "dimensions_of_bonding": 3, "is_polar": false, "nearest_neighbours_Å": {"B–S": 1.91, "Sc–S": 2.52, "Ba–S": 3.01}, "neighbours": {"Ba": "9 S (8 at 3.01 to 3.32 and 1 at 3.83 Å) [2 more S at 4.49 Å]", "Sc": "8 S (6 at 2.52 to 2.70 and 2 at 3.38 Å) [1 more S at 3.69 Å]", "B": "4 S (1 at 1.91, 2 at 1.94 and 1 at 1.96 Å)", "S1": "1 B at 1.96 Å, 1 Sc at 2.64 Å (B–S–Sc 85°) and 4 Ba (1 at 3.19, 2 at 3.32 and 1 at 3.83 Å)", "S2": "1 B at 1.91 Å, 3 Sc (1 at 2.52 and 2 at 3.38 Å) and 1 Ba at 3.01 Å", "S3": "1 B at 1.94 Å, 2 Sc at 2.66 and 2.70 Å and 2 Ba at 3.21 and 3.27 Å"}, "shortest_distances_of_other_pairs_Å": {"Sc–B": 3.1, "Ba–B": 3.59}, "lowest_mixture_of_other_formulas": [{"formula": "BaB2S4", "space_group": "Cc", "share_of_atoms": 0.5, "formation_energy_eV_per_atom": -1.154, "structure_is_from": "the Materials Project"}, {"formula": "BaSc2S4", "space_group": "Pnma", "share_of_atoms": 0.5, "formation_energy_eV_per_atom": -2.314, "structure_is_by_analogy": true}], "energy_above_that_mixture_meV_per_atom": 73}, "structure": {"cell": {"a": 5.956, "b": 6.379, "c": 8.199, "beta": 108.58}, "sites": [["Ba", "2e", 0.231, 0.25, 0.4304], ["Sc", "2e", 0.2708, 0.25, 0.9481], ["B", "2e", 0.7139, 0.25, 0.8279], ["S", "2e", 0.8978, 0.25, 0.6677], ["S", "2e", 0.9214, 0.25, 0.0593], ["S", "4f", 0.4953, 0.5096, 0.2091]], "relaxed_in": "r²SCAN", "before_relaxation": {"source": "a calculated one from the Alexandria database", "space_group": "P2_1/m", "cell": {"a": 5.995, "b": 6.397, "c": 8.227, "beta": 108.21}, "sites": [["Ba", "2e", 0.2289, 0.25, 0.4298], ["Sc", "2e", 0.2708, 0.25, 0.9485], ["B", "2e", 0.7153, 0.25, 0.8282], ["S", "2e", 0.9009, 0.25, 0.6698], ["S", "2e", 0.9199, 0.25, 0.0588], ["S", "4f", 0.4928, 0.5104, 0.2087]]}}, "notes_on_the_results": {"notes": ["In a separate calculation of its elastic constants at 0 K, a strain lowered the structure's energy, so it came out mechanically unstable. These values are for it undistorted.", "Through its 9 S, Ba shares faces with 2 Ba, 2 Sc and 1 B, edges with 2 Ba, 2 Sc and 2 B, and corners with 4 Ba, 5 Sc and 2 B. Through its 8 S, Sc shares faces with 2 Ba, edges with 2 Ba, 4 Sc and 4 B, and corners with 5 Ba and 2 Sc. Through its 4 S, B shares a face with 1 Ba, edges with 2 Ba and 4 Sc, and corners with 2 Ba.", "The formation energy is relative to bcc Ba, hcp Sc (ferromagnetic in r²SCAN, unlike the real metal; the moments lower that metal by about 40 meV per Sc atom), α-rhombohedral B and orthorhombic S₈.", "No moments survive from a start with parallel spins.", "The band gap is indirect, from Γ to a point near k = (0.4, 0, −0.07). The least direct gap lies at a point near k = (0.31, 0, −0.09). Here k is in the reciprocal axes of the conventional cell."]}, "run_times": {"relaxation_and_ground_state": ["The learned potential PET-MAD, first guess at the structure, which DFT may not use (14 atoms): 11 s on 4 vCPUs (Intel Xeon).", "r²SCAN single point (14 atoms, 30 k-points, spin-polarised): 14 s on 4 vCPUs (AMD EPYC).", "r²SCAN single point (14 atoms, 150 k-points): 8 s on 16 vCPUs (AMD EPYC).", "r²SCAN relaxation (14 atoms, 30 k-points, 5 steps): 15 s on 4 vCPUs (AMD EPYC).", "r²SCAN single point with band energies (14 atoms, 30 k-points, bands at 100 k-points): 9 s on 16 vCPUs (AMD EPYC).", "r²SCAN single point with band energies (14 atoms, 30 k-points, bands at 30 k-points): 17 s on 4 vCPUs (AMD EPYC).", "Together these used 8.3 vCPU-minutes."]}}